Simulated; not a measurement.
{"formula": "FeCo2Ge4", "space_group": "C2/m", "property": "relaxed structure and formation energy", "method": {"name": "r²SCAN", "program": "dft", "known_error": "On magnetic metals in our tests, it missed measured formation enthalpies by 0.08 eV per atom and volumes by 2% on average. Its competing phases and elements may have used one too. Put on one zero, their energies agreed within 0.13 meV per atom in nine of ten, but about one magnetic run in fifty ended in another state."}, "notes": ["A learned potential took the relaxation's first steps, and DFT finished it. No distortion of lower symmetry was looked for, except any that an order of spins or orbitals brings, so the crystal may be unstable against one.", "The hull is built from a list of measured and predicted phases of these elements, in the same method. Most of those were relaxed by a learned potential and then loosely by DFT, which in a few left the potential's cell as it was.", "In our tests the cohesive energies of 22 transition metals missed by 0.4 eV per atom on average, and a compound carries its elements' errors in proportion.", "A label such as Ge1 counts that element's sites, in the structure's order.", "The formation energy is relative to ferromagnetic bcc Fe, ferromagnetic fcc Co (lower in r²SCAN than its usual form) and diamond Ge.", "Our list of phases has no other structure of this formula, so none was compared.", "r²SCAN puts the magnetic metals Cr, Fe and Co too low in energy beside many of their compounds, so one that has been made can seem unstable, most of all where that element is among its competing phases. In our tests, the formation energies of CoSb, Co₂P, Zr₂Co, HfCo₂, FeGe, FeSi and Cr₃Si lay about 0.1 to 0.2 eV per atom above measured ones, but those of Pt's alloys with Cr or Fe (CrPt₃, FePt, FePt₃ and Fe₃Pt) lay about as far below.", "r²SCAN can give a metal moments that are too large, or that the real one lacks, and can choose the wrong order."], "caution": "Some of these results are doubtful; see the notes after them.", "values": {"formation_energy_eV_per_atom": 0.054, "energy_above_hull_meV_per_atom": 171, "cohesive_energy_eV_per_atom": 4.18, "band_gap_eV": 0.0, "states_at_fermi_level_per_eV_per_atom": 0.05, "unenhanced_sommerfeld_coefficient_mJ_per_K2_per_mol_of_atoms": 0.12, "density_g_per_cm3": 7.61, "volume_Å3_per_atom": 14.48, "magnetic_order": "antiferromagnetic", "kind_of_order_is_decided_in_this_method": true, "net_moment_μB_per_formula_unit": 0.0, "dimensions_of_bonding": 3, "is_polar": false, "nearest_neighbours_Å": {"Co–Ge": 2.26, "Fe–Ge": 2.33}, "neighbours": {"Fe": "6 Ge (4 at 2.33 and 2 at 2.35 Å) and 2 Co at 2.85 Å", "Co": "6 Ge at 2.26 to 2.50 Å, 2 Co at 2.83 Å and 1 Fe at 2.85 Å", "Ge1": "3 Co (2 at 2.35 and 1 at 2.50 Å), 1 Fe at 2.35 Å and 2 Ge at 2.77 Å", "Ge2": "3 Co (1 at 2.26 and 2 at 2.42 Å) and 2 Fe at 2.33 Å"}, "shortest_distances_of_other_pairs_Å": {"Fe–Fe": 3.03}, "lowest_mixture_of_other_formulas": [{"formula": "Co2FeGe", "space_group": "Fm-3m", "share_of_atoms": 0.571, "formation_energy_eV_per_atom": -0.205, "structure_is_from": "the Materials Project"}, {"formula": "Ge", "share_of_atoms": 0.429}], "energy_above_that_mixture_meV_per_atom": 171}, "structure": {"cell": {"a": 12.153, "b": 3.029, "c": 6.066, "beta": 114.82}, "sites": [["Fe", "2a", 0, 0, 0], ["Co", "4i", 0.2532, 0, 0.3059], ["Ge", "4i", 0.1508, 0, 0.8529], ["Ge", "4i", 0.4007, 0, 0.6874]], "relaxed_in": "r²SCAN", "before_relaxation": {"source": "a calculated one from the Alexandria database", "space_group": "C2/m", "cell": {"a": 12.27, "b": 3.051, "c": 6.096, "beta": 114.64}, "sites": [["Fe", "2a", 0, 0, 0], ["Co", "4i", 0.2519, 0, 0.3049], ["Ge", "4i", 0.1502, 0, 0.8522], ["Ge", "4i", 0.4009, 0, 0.6858]]}}, "notes_on_the_results": {"notes": ["The states at the Fermi level are averaged over about 0.1 eV. Its bands overlap so little that this average may be what gives it most of them, so they and the Sommerfeld coefficient are only rough.", "Any gap is under 0.05 eV, as the valence and conduction bands touch or nearly do. They are at most 0.03 eV apart."]}, "run_times": {"relaxation_and_ground_state": ["The learned potential PET-OMat, first guess at the structure, which DFT may not use (7 atoms): 7 s on 4 vCPUs (Intel Xeon).", "r²SCAN single point, 24 runs: from 10 s (7 atoms, 384 k-points, light settings) to 84 s (14 atoms, 448 k-points, spin-polarised) on 4 vCPUs, summing to 13 min.", "r²SCAN single point, 4 runs (14 atoms, spin-polarised, light settings): from 11 s (216 k-points) to 20 s (144 k-points) on 16 vCPUs, summing to 64 s.", "r²SCAN relaxation, 6 runs (spin-polarised): from 35 s (7 atoms, 200 k-points, 6 steps) to 2.4 min (14 atoms, 192 k-points, 6 steps) on 4 vCPUs (Intel Xeon), summing to 9.1 min.", "r²SCAN relaxation (7 atoms, 384 k-points, spin-polarised, 6 steps): 5 s on one H100 GPU.", "r²SCAN single point, with its SCF unconverged (28 atoms, 100 k-points, spin-polarised, light settings): 2.0 h on 4 vCPUs (Intel Xeon 6975P-C).", "r²SCAN single point (28 atoms, 100 k-points, spin-polarised, light settings): 5.5 min on 32 vCPUs (AMD EPYC).", "r²SCAN single point (7 atoms, 1,125 k-points, spin-polarised): 4.8 min on 4 vCPUs (Intel Xeon Platinum 8375C).", "r²SCAN single point with band energies, 2 runs (14 atoms, 448 k-points, spin-polarised): 12 s (bands at 11 k-points) and 32 s (bands at 320 k-points) on 16 vCPUs (AMD EPYC).", "Together these used 13 vCPU-hours and 5 s of an H100."]}}